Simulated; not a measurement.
{"title": "A matched pair for the selective deposition of HfO₂: Hf(NMe₂)₄, with toluidine as the inhibitor, on W(110) and on Si₃N₄", "precursor": "Hf(NMe₂)₄ [tetrakis(dimethylamido)hafnium]", "inhibitor": "toluidine [p-toluidine]", "series": ["Selective deposition: Hf(NMe₂)₄ [tetrakis(dimethylamido)hafnium], after each inhibitor, on two surfaces. The first is bare W(110), and the second is amorphous Si₃N₄ with 4.3 NH₂ and 4.3 NH per nm²"], "method": "Plane-wave PAW DFT, on periodic slabs. Learned potentials quenched any glass and proposed the poses and paths, and r²SCAN+rVV10 refined the lowest, so it gives the structures, bond lengths and charges. The other functionals' energies are single points on those structures, with hybrids only where the slab has a gap. A lower pose or path may exist, and only a few sorts of first reaction were searched. On a layer those were up to three sorts at what is left of the surface, and one attack on the inhibitor.", "known_errors": "Such calculations failed our test of whether they predict a measured selectivity. A kinetic rule, which we fixed beforehand, turned their energies into a call of growth on one surface, on the other, or with no selectivity. It was right for 22 of 50 published cases (44%), where always saying “no selectivity” is right for 25. Of the 25 selective cases it got 6 and had 3 backwards, and it called 9 of the other 25 selective. Where all the functionals agreed it was right for 19 of 38. On 24 further cases it got 11, as does that same guess. This tests the slabs, the energies and that rule together, and says nothing of any one energy's accuracy. The simpler comparisons of rates that are given here weren't tested themselves, and neither they nor the methods' agreement should be read as a forecast of whether or where a film grows. Each surface is one small, ideal patch, which is taken to stay as it is. A rate is that of the most reactive site that was found, however scarce, so a face with few such sites can seem as reactive as one with many. Steps, grain boundaries, dirt, later reactions, the precursor's decomposition in the gas and the growth of nuclei are left out, so a ratio of first steps' rates isn't a film's selectivity. This method's transition states missed our check against measurements: r²SCAN+rVV10 put 18 of 19, mostly of small molecules on silicon and metals, lower against the gas than experiments do, and was off by 0.38 eV on average (76% of their mean size, or 3.7 decades in a rate at 250 °C), and rev-vdW-DF2 by 0.30 eV (59%). A second check judged r²SCAN+rVV10's mean errors by pass marks that we fixed beforehand. Its measurements are mostly of small molecules, and its desorptions mostly of weakly bound ones, near 200 K. The 55 free-energy barriers to desorption from metals were 22% off, mostly too high, which passes, but is no better than guessing one value for all (rev-vdW-DF2 was 30% off, mostly too low, and misses). Without Au and Ag r²SCAN+rVV10's error is 32%, which would miss. The 31 on bare oxides and graphite were 18% off, which passes (rev-vdW-DF2 was 29% off, and misses). The 20 prefactors of desorption were 1.5 decades off, mostly too high, which only just passes, but is no better than guessing one value for all. The 16 free-energy barriers to a first reaction on metals were 26% off, mostly too low, which misses (rev-vdW-DF2 was 26% off, mostly too low, and misses). The 14 free-energy barriers to a layer's decomposition on metals were 51% off, mostly too high, which misses, and is no better than guessing one value for all (rev-vdW-DF2 was 50% off, and misses). The worst was four times too high, in a perfect layer that left its fragments no free site, and 3 more layers gave no value. The 10 chances that a precursor reacts at a collision were 4.2 decades off, too high in 8, which misses, and is no better than guessing one value for all (rev-vdW-DF2 was 4.0 decades off, too high in 8, and misses). About half of those references are our estimates from the dose that saturates a face, whereas the calculation is for its best site. The 12 chances that H₂ or CH₄ reacts at a collision with a metal were 1.6 decades off, too high in 12, which passes (rev-vdW-DF2 was 1.0 decades off, too high in 10, and passes). The 43 full layers' densities were 27% off, which misses. On metals the outcome was right for 42 of 43 molecules that react on heating, and 18 of 27 that leave whole, which misses. Another 5 of its slowest cases hadn't ended. No rate was checked for a precursor of Mo, Ru or Hf, on a native oxide, or for any precursor on a layer. The Si₃N₄ slab isn't in its lowest form. The values here count from the slab as it was prepared, unless they say otherwise.", "definitions": "Energies are electronic ones, in eV, with no zero-point term. A binding energy, a top and a reaction energy count from the surface and the molecule apart, and are negative where they lie lower. A reaction's top is its highest saddle, or what stands in for one, and its products may lie higher still. Its barrier is that top above the whole molecule's bound state, as it's given. No barrier was searched between that state and the gas or a path's start, so the desorption barrier is taken as the binding's size. A reaction's values are those of the site where its path was followed, and its product may lie lower at another. A table of the fastest reaction's rates takes each method's own fastest at each temperature. But on a layer each reaction's way in from the gas was followed too, and gives the top where it's the harder step. A star marks what is bound to the surface, and ·H a molecule or ligand that has taken up a hydrogen.", "rates": {"about": "Rates are by transition-state theory, from each named method's energies on r²SCAN+rVV10's structures, with a value for each temperature. The spread is the range of the methods' logarithms. rev-vdW-DF2 and optB88-vdW are close kin, so their agreement shows little. Gases are ideal, with their translation, rigid rotation, symmetry number and spin. Calculated vibrations are r²SCAN+rVV10's harmonic ones, of the whole molecule and of the surface's light atoms that it engages. A small imaginary one counts as real, and any under 50 cm⁻¹ is raised to that. Estimated vibrations come from a rule of ours, which turns a gas's rigid motions into soft vibrations and is fitted to calculated ones, so their prefactors are only typical ones. On 919 calculated states, most of them outside that fit, it misses the free energy's thermal part by 12% on average (about 13-fold in a rate at 280 °C), and by far more with bulky ligands, so it's shifted to match a like calculated state where there is one. For a bulky precursor that is bonded or reacting on an insulator's layer, that shift instead comes from fits of ours to how tightly its structure is held, made on about 4,000 calculated states. With each face left out in turn, they miss those states' thermal part by 5% on average (about threefold in a rate at 250 °C). They're less sure in the most crowded states, and at a top that is no saddle. On a conductor's layer the same fits are used, and are less sure, since they were made on insulators. They're corrected there by half of their mean miss on the clean face, for that precursor or else for others. Every site is taken to cover 0.2 nm², to match the calculated one, to ignore its neighbours and to trap each molecule that strikes it while it's empty. Desorption follows from that by detailed balance. “At once” marks a constant over kT/h, about 10¹³ s⁻¹, where this theory fails and no spread is given. A reaction's rate is how fast an unreacted site is converted for good, if that were its only reaction. A product can fall back until its by-product leaves, or until a further step uses it up, which is assumed to take a second. Only the time that a site spends unreacted is counted, so a rate can exceed that step's. An H atom that splits off an arriving molecule on a metal is assumed not to return. The rate includes the wait for a molecule, so it can't exceed the collisions, and methods that all reach that limit may still differ on the barrier. Tunnelling, other conformers and a weakly bound molecule's free gliding are left out, so the spread isn't the whole error. These are single steps on an ideal face, and not rates of growth.", "celsius": [150, 250, 350], "pressures_Pa": {"precursor": 10, "inhibitor": 100}}, "surfaces": {"W(110)": {"is": "bare W(110)", "work_function_eV": {"r²SCAN+rVV10": 4.99}}, "Si₃N₄": {"is": "amorphous Si₃N₄ with 4.3 NH₂ and 4.3 NH per nm²", "note": "This is one patch of 1.2 nm² of one glass, whose sites differ from each other and from other patches'. Its top has tetrahedra that share an edge, which may be unusually reactive.", "slab's_band_edges_from_the_vacuum_eV": {"r²SCAN+rVV10": {"highest_filled": -4.53, "lowest_empty": -0.76}, "HSE06-D3(BJ)": {"highest_filled": -5.15, "lowest_empty": -0.75}}}}, "precursor_on_the_clean_surfaces": {"W(110)": {"cell": "1.13 nm², 64 atoms before the gas, 3×3 k-points and 510 eV", "whole_molecule": {"held_by": "3 bonds between its Hf and the face's W and 3 bonds between its N and the face's W", "shortest_distances_Å": {"its Hf to the face's W": 2.97, "its N to the face's W": 2.3}, "its_most_stretched_bond": "Hf–N, by 7%", "bader_charge_of_the_bound_molecule_e": -0.37, "binding_energy_eV": {"r²SCAN+rVV10": -4.02, "rev-vdW-DF2": -3.41, "optB88-vdW": -3.36, "spread": "0.66 eV (16%)"}, "vibrations": "calculated", "desorption": {"log10_prefactor_per_second_at_250_C": 23.8, "log10_rate_constant_per_second": {"r²SCAN+rVV10": [-23.7, -14.6, -8.5], "rev-vdW-DF2": [-16.6, -8.8, -3.6], "optB88-vdW": [-15.9, -8.3, -3.2], "spread": [7.8, 6.3, 5.3]}}}, "fastest_reaction_by_r²SCAN+rVV10_at_250_C": {"equation": "Hf(NMe₂)₄ → C₈H₂₃HfN₄* + H*, by C–H scission", "sort": "scission of one of its C–H bonds", "lengths_at_its_top_Å": {"C–H, parting": 1.48}, "bader_charge_of_the_gas's_atoms_at_its_end_e": -1.24, "barrier_eV": {"r²SCAN+rVV10": 0.4, "rev-vdW-DF2": 0.37, "optB88-vdW": 0.44, "spread": "0.07 eV (18%)"}, "top_eV": {"r²SCAN+rVV10": -3.62, "rev-vdW-DF2": -3.04, "optB88-vdW": -2.92, "spread": "0.70 eV (19%)"}, "reaction_energy_eV": {"r²SCAN+rVV10": -4.89, "rev-vdW-DF2": -4.13, "optB88-vdW": -3.96, "spread": "0.93 eV (19%)"}, "vibrations": "calculated", "log10_prefactor_per_second_at_250_C": 13.2}, "log10_rate_of_the_fastest_reaction_per_site_per_second": {"r²SCAN+rVV10": [4.1, 4.1, 4.0], "rev-vdW-DF2": [4.1, 4.1, 4.0], "optB88-vdW": [4.1, 4.1, 4.0], "spread": [0.0, 0.0, 0.0]}, "other_reactions": [{"equation": "Hf(NMe₂)₄ → Hf(NMe₂)₃* + NMe₂*", "doubts": ["Some of these results are doubtful; see the notes after them."], "r²SCAN+rVV10": {"top_eV": -3.58, "reaction_energy_eV": -4.24}, "notes_on_the_results": {"doubts": ["At 250 °C its product mostly falls back.", "One of its bonds parts where no saddle was located, so its saddle is that of another stage."]}}]}, "Si₃N₄": {"cell": "1.16 nm², 105 atoms before the gas, 1×1 k-points and 510 eV", "doubts": ["Some of these results are doubtful; see the notes after them."], "whole_molecule": {"held_by": "1 bond between its N and the face's Si and 2 bonds between its Hf and the face's N", "shortest_distances_Å": {"its N to the face's Si": 1.94, "its Hf to the face's N": 2.43}, "its_most_stretched_bond": "Hf–N, by 20%", "bader_charge_of_the_bound_molecule_e": -0.08, "binding_energy_eV": {"r²SCAN+rVV10": -1.25, "rev-vdW-DF2": -0.98, "optB88-vdW": -1.29, "HSE06-D3(BJ)": -1.34, "ωB97M-V": -1.46, "spread": "0.48 eV (38%)"}, "vibrations": "calculated", "desorption": {"log10_prefactor_per_second_at_250_C": 23.6, "log10_rate_constant_per_second": {"r²SCAN+rVV10": [10.5, 13.0, "at once"], "rev-vdW-DF2": ["at once", "at once", "at once"], "optB88-vdW": [9.9, 12.6, "at once"], "HSE06-D3(BJ)": [9.3, 12.1, "at once"], "ωB97M-V": [7.9, 10.9, 13.0]}}}, "fastest_reaction_by_r²SCAN+rVV10_at_250_C": {"equation": "N–H* + Hf(NMe₂)₄ → N–Hf(NMe₂)₃* + HNMe₂", "doubts": ["Some of these results are doubtful; see the notes after them."], "sort": "exchange of its NMe₂ with the face's N–H", "lengths_at_its_top_Å": {"N–H, parting": 1.32, "H–N, forming": 1.27, "Hf–N, forming": 2.56}, "barrier_eV": {"r²SCAN+rVV10": 0.34, "rev-vdW-DF2": 0.35, "optB88-vdW": 0.35, "HSE06-D3(BJ)": 0.41, "ωB97M-V": 0.47, "spread": "0.13 eV (38%)"}, "top_eV": {"r²SCAN+rVV10": -0.91, "rev-vdW-DF2": -0.63, "optB88-vdW": -0.94, "HSE06-D3(BJ)": -0.93, "ωB97M-V": -0.99, "spread": "0.36 eV (40%)"}, "reaction_energy_with_the_by_product_in_the_gas_eV": {"r²SCAN+rVV10": -0.33, "rev-vdW-DF2": -0.21, "optB88-vdW": -0.4, "HSE06-D3(BJ)": -0.52, "ωB97M-V": -0.39, "spread": "0.31 eV (94%)"}, "the_same_with_the_product_settled_to_a_lower_form_which_the_rates_do_not_use_eV": {"r²SCAN+rVV10": -1.11, "rev-vdW-DF2": -0.92, "optB88-vdW": -1.14, "HSE06-D3(BJ)": -1.28, "ωB97M-V": -1.27, "spread": "0.36 eV (32%)"}, "desorption_barrier_of_the_by_product_eV": {"r²SCAN+rVV10": 0.65, "rev-vdW-DF2": 0.51, "optB88-vdW": 0.64, "HSE06-D3(BJ)": 0.53, "ωB97M-V": 0.73, "spread": "0.22 eV (34%)"}, "vibrations": "calculated", "log10_prefactor_per_second_at_250_C": 13.1, "notes_on_the_results": {"doubts": ["A neighbouring proton served, and at the path's end its group hasn't got the reacting group's own in return.", "On its path the molecule comes near its periodic image, so the values include that contact."]}}, "log10_rate_of_the_fastest_reaction_per_site_per_second": {"r²SCAN+rVV10": [3.3, 1.8, 0.5], "rev-vdW-DF2": [0.6, -0.8, -1.7], "optB88-vdW": [3.8, 2.1, 0.8], "HSE06-D3(BJ)": [3.8, 2.1, 0.7], "ωB97M-V": [3.9, 2.6, 1.1], "spread": [3.3, 3.4, 2.8]}, "other_reactions": [{"equation": "Hf(NMe₂)₄ → HfC₈H₂₄N₄*, with new covalent bonds, with further changes of bonds", "doubts": ["Some of these results are doubtful; see the notes after them."], "r²SCAN+rVV10": {"top_eV": 0.07, "reaction_energy_eV": -2.14}, "notes_on_the_results": {"doubts": ["Bonds other than its own changed too, and the energies include that.", "Its reaction energy is that of a lower form of the product, to which no way was calculated."]}}], "notes_on_the_results": {"doubts": ["The bound molecule has a bond far longer than in the gas (Hf–N, by 20%), so it's only loosely called whole."]}}}, "inhibitor_on_the_clean_surfaces": {"W(110)": {"cell": "1.13 nm², 64 atoms before the gas, 3×3 k-points and 510 eV", "whole_molecule": {"held_by": "10 bonds between its C and the face's W and 1 bond between its N and the face's W", "shortest_distances_Å": {"its C to the face's W": 2.18, "its N to the face's W": 2.28}, "its_most_stretched_bond": "C–C, by 6%", "bader_charge_of_the_bound_molecule_e": -1.2, "binding_energy_eV": {"r²SCAN+rVV10": -3.79, "rev-vdW-DF2": -3.29, "optB88-vdW": -3.0, "spread": "0.79 eV (21%)"}, "vibrations": "calculated", "desorption": {"log10_prefactor_per_second_at_250_C": 20.4, "log10_rate_constant_per_second": {"r²SCAN+rVV10": [-25.0, -16.3, -10.4], "rev-vdW-DF2": [-19.1, -11.5, -6.4], "optB88-vdW": [-15.6, -8.7, -4.1], "spread": [9.4, 7.6, 6.3]}}}, "fastest_reaction_by_r²SCAN+rVV10_at_250_C": {"equation": "toluidine → C₇H₈N* + H*, by C–H scission", "sort": "scission of one of its C–H bonds", "lengths_at_its_top_Å": {"C–H, parting": 1.33}, "bader_charge_of_the_gas's_atoms_at_its_end_e": -1.92, "barrier_eV": {"r²SCAN+rVV10": 0.58, "rev-vdW-DF2": 0.63, "optB88-vdW": 0.71, "spread": "0.13 eV (22%)"}, "top_eV": {"r²SCAN+rVV10": -3.21, "rev-vdW-DF2": -2.66, "optB88-vdW": -2.29, "spread": "0.92 eV (29%)"}, "vibrations": "calculated", "log10_prefactor_per_second_at_250_C": 12.7}, "log10_rate_of_the_fastest_reaction_per_site_per_second": {"r²SCAN+rVV10": [5.4, 5.3, 5.3], "rev-vdW-DF2": [5.4, 5.3, 5.3], "optB88-vdW": [5.2, 5.3, 5.3], "spread": [0.2, 0.0, 0.0]}, "other_reactions": [{"equation": "toluidine → C₇H₈N* + H*, by N–H scission", "doubts": ["Some of these results are doubtful; see the notes after them."], "r²SCAN+rVV10": {"top_eV": -2.91}, "notes_on_the_results": {"doubts": ["Its reaction energy is that of a lower form of the product, to which no way was calculated."]}}]}, "Si₃N₄": {"cell": "1.16 nm², 105 atoms before the gas, 1×1 k-points and 510 eV", "whole_molecule": {"held_by": "2 hydrogen bonds between its H and the face's N and 1 hydrogen bond between its N and the face's H", "shortest_distances_Å": {"its H to the face's N": 2.07, "its N to the face's H": 2.17}, "bader_charge_of_the_bound_molecule_e": -0.02, "binding_energy_eV": {"r²SCAN+rVV10": -0.91, "rev-vdW-DF2": -0.83, "optB88-vdW": -0.99, "HSE06-D3(BJ)": -1.0, "ωB97M-V": -0.95, "spread": "0.17 eV (19%)"}, "vibrations": "calculated", "desorption": {"log10_prefactor_per_second_at_250_C": 18.0, "log10_rate_constant_per_second": {"r²SCAN+rVV10": [8.5, 10.3, 11.5], "rev-vdW-DF2": [9.5, 11.1, 12.2], "optB88-vdW": [7.6, 9.6, 10.9], "HSE06-D3(BJ)": [7.4, 9.5, 10.8], "ωB97M-V": [8.0, 9.9, 11.2], "spread": [2.1, 1.6, 1.4]}}}, "fastest_reaction_by_r²SCAN+rVV10_at_250_C": {"equation": "toluidine → C₇H₈N* + H*, by N–H scission, opening one of the face's Si–N bonds", "sort": "scission of its N–H bond", "lengths_at_its_top_Å": {"N–H, parting": 1.03, "N–Si, parting": 2.64, "H–N, forming": 2.03, "N–Si, forming": 1.96}, "bader_charge_of_the_gas's_atoms_at_its_end_e": -0.42, "barrier_eV": {"r²SCAN+rVV10": 1.54, "rev-vdW-DF2": 1.48, "optB88-vdW": 1.55, "HSE06-D3(BJ)": 1.58, "ωB97M-V": 1.61, "spread": "0.13 eV (8%)"}, "top_eV": {"r²SCAN+rVV10": 0.62, "rev-vdW-DF2": 0.65, "optB88-vdW": 0.56, "HSE06-D3(BJ)": 0.57, "ωB97M-V": 0.66, "spread": "0.10 eV (16%)"}, "vibrations": "calculated", "log10_prefactor_per_second_at_250_C": 12.0}, "log10_rate_of_the_fastest_reaction_per_site_per_second": {"r²SCAN+rVV10": [-9.2, -7.6, -6.5], "rev-vdW-DF2": [-9.5, -7.9, -6.7], "optB88-vdW": [-8.4, -7.0, -6.0], "HSE06-D3(BJ)": [-8.6, -7.1, -6.1], "ωB97M-V": [-9.6, -7.9, -6.8], "spread": [1.2, 0.9, 0.8]}, "other_reactions": [{"equation": "NH₂* + toluidine → C₇H₈N* + NH₃", "doubts": ["Some of these results are doubtful; see the notes after them."], "r²SCAN+rVV10": {"top_eV": 0.92, "reaction_energy_with_the_by_product_in_the_gas_eV": -0.28}, "notes_on_the_results": {"doubts": ["On its path the molecule comes near its periodic image, so the values include that contact."]}}]}}, "inhibitor_layers": {"W(110)": {"form": "a layer of C₇H₈N from toluidine, held by C–W and N–W bonds (toluidine → C₇H₈N* + ½ H₂)", "molecules_in_the_cell": 3, "molecules_per_nm2": 2.0, "height_Å": 3.0, "bonds_to_the_face": {"C–W": {"for_each_molecule": 11.3, "mean_Å": 2.44}, "N–W": {"for_each_molecule": 1.0, "mean_Å": 2.24}}, "share_of_the_face_hidden_from_above": 0.89, "widest_opening_from_above_Å": 1.7, "widest_opening_with_one_missing_Å": 5.7, "energy_of_adding_the_first_eV": {"r²SCAN+rVV10": -3.6, "rev-vdW-DF2": -3.09, "optB88-vdW": -2.75, "spread": "0.85 eV (24%)"}}, "Si₃N₄": {"no_layer": "No layer was built, since by r²SCAN+rVV10 the whole molecule leaves within a second even at 100 °C, and no reaction that was found would leave a lasting product within an hour at 1 kPa and up to 400 °C."}}, "precursor_on_a_full_layer": {"W(110)": {"cell": "1.48 nm², with 132 atoms in the slab and its layer, 2×2 k-points and a cutoff of 510 eV", "whole_molecule": {"held_by": "no bond or hydrogen bond, going by distances", "shortest_distances_Å": {"its H to an inhibitor's H": 2.1}, "height_of_its_Hf_above_the_undisturbed_layer's_highest_heavy_atom_Å": 3.7, "bader_charge_of_the_bound_molecule_e": 0.0, "binding_energy_eV": {"r²SCAN+rVV10": -0.98, "rev-vdW-DF2": -0.83, "optB88-vdW": -1.12, "spread": "0.29 eV (30%)"}, "vibrations": "estimated", "desorption": {"log10_prefactor_per_second_at_250_C": 19.1, "log10_rate_constant_per_second": {"r²SCAN+rVV10": [8.7, 10.7, 12.1], "rev-vdW-DF2": [10.6, 12.2, "at once"], "optB88-vdW": [7.1, 9.4, 10.9], "spread": [3.5, 2.8, null]}}}, "fastest_reaction_by_r²SCAN+rVV10_at_250_C": {"equation": "[C₇H₇N]H* + Hf(NMe₂)₄ → [C₇H₇N]Hf(NMe₂)₃* + HNMe₂, where the inhibitor's group is in square brackets", "sort": "an attack at the inhibitor's own N–H", "lengths_at_its_top_Å": {"N–H, parting": 1.48, "H–N, forming": 1.18, "Hf–N, forming": 3.51}, "barrier_eV": {"r²SCAN+rVV10": 0.67, "rev-vdW-DF2": 0.68, "optB88-vdW": 0.73, "spread": "0.06 eV (9%)"}, "top_eV": {"r²SCAN+rVV10": -0.31, "rev-vdW-DF2": -0.14, "optB88-vdW": -0.39, "spread": "0.25 eV (81%)"}, "reaction_energy_with_the_by_product_in_the_gas_eV": {"r²SCAN+rVV10": -0.46, "rev-vdW-DF2": -0.31, "optB88-vdW": -0.5, "spread": "0.19 eV (41%)"}, "desorption_barrier_of_the_by_product_eV": {"r²SCAN+rVV10": 0.47, "rev-vdW-DF2": 0.31, "optB88-vdW": 0.43, "spread": "0.16 eV (34%)"}, "vibrations": "estimated", "log10_prefactor_per_second_at_250_C": 10.7}, "log10_rate_of_the_fastest_reaction_per_site_per_second": {"r²SCAN+rVV10": [-0.4, -1.2, -1.7], "rev-vdW-DF2": [-2.4, -2.8, -3.1], "optB88-vdW": [0.5, -0.5, -1.1], "spread": [2.9, 2.3, 2.0]}, "other_reactions": [{"equation": "Hf(NMe₂)₄ → C₈H₂₃HfN₄* + H*, by C–H scission", "doubts": ["Some of these results are doubtful; see the notes after them."], "r²SCAN+rVV10": {"top_eV": 0.81, "reaction_energy_eV": 0.24}, "notes_on_the_results": {"doubts": ["Its saddle wasn't followed down to the reactants and the products.", "The search moved inhibitors by up to 1.9 Å across the face, and the energies include that. No barrier to those moves was calculated, so the layer may block more than this shows."]}}, {"equation": "Hf(NMe₂)₄ → Hf(NMe₂)₃* + NMe₂*, where the product has changes beyond this equation (1 N–H bond formed with the surface's H)", "doubts": ["Some of these results are doubtful; see the notes after them."], "r²SCAN+rVV10": {"top_eV": 1.3, "reaction_energy_eV": -0.41}, "notes_on_the_results": {"doubts": ["Its saddle wasn't followed down to the reactants and the products.", "The search moved inhibitors by up to 2.9 Å across the face, and the energies include that. No barrier to those moves was calculated, so the layer may block more than this shows.", "Other bonds changed too, or an inhibitor was pushed up, and the energies include that."]}}]}}, "precursor_on_a_layer_with_one_molecule_missing": {"W(110)": {"cell": "1.48 nm², with 116 atoms in the slab and its layer, 2×2 k-points and a cutoff of 510 eV", "not_searched": ["No further reaction was searched, since in the learned potential the precursor reacts freely with the face itself."], "whole_molecule": {"held_by": "bonding of its Hf to the face's W and bonding of its N to the face's W", "shortest_distances_Å": {"its N to the face's W": 2.35, "its Hf to the face's W": 3.16}, "height_of_its_Hf_above_the_undisturbed_layer's_highest_heavy_atom_Å": 0.8, "bader_charge_of_the_bound_molecule_e": -0.28, "binding_energy_eV": {"r²SCAN+rVV10": -1.16, "rev-vdW-DF2": -0.74, "optB88-vdW": -0.86, "spread": "0.42 eV (36%)"}, "vibrations": "estimated", "desorption": {"log10_rate_constant_per_second": {"r²SCAN+rVV10": [11.9, "at once", "at once"], "rev-vdW-DF2": ["at once", "at once", "at once"], "optB88-vdW": ["at once", "at once", "at once"]}}}, "fastest_reaction_by_r²SCAN+rVV10_at_250_C": {"equation": "Hf(NMe₂)₄ → C₈H₂₃HfN₄* + H*, by C–H scission", "sort": "scission of one of its C–H bonds", "lengths_at_its_top_Å": {"C–H, parting": 1.44}, "barrier_eV": {"r²SCAN+rVV10": 0.36, "rev-vdW-DF2": 0.34, "optB88-vdW": 0.42, "spread": "0.08 eV (22%)"}, "top_eV": {"r²SCAN+rVV10": -0.8, "rev-vdW-DF2": -0.4, "optB88-vdW": -0.44, "spread": "0.40 eV (50%)"}, "reaction_energy_eV": {"r²SCAN+rVV10": -2.25, "rev-vdW-DF2": -1.75, "optB88-vdW": -1.79, "spread": "0.50 eV (22%)"}, "vibrations": "estimated", "log10_prefactor_per_second_at_250_C": 13.3}, "log10_rate_of_the_fastest_reaction_per_site_per_second": {"r²SCAN+rVV10": [1.7, -0.2, -1.5], "rev-vdW-DF2": [-3.0, -4.1, -4.7], "optB88-vdW": [-2.5, -3.7, -4.4], "spread": [4.7, 3.9, 3.2]}}}, "comparison": {"about": "These are calculated steps on ideal slabs, and no forecast of whether or where a film grows, even where the methods agree. A rule that we built on such steps called 22 of 50 published cases of selective deposition rightly (44%), where always saying “no selectivity” gets 25. What follows comes from the same states as the rates above. The precursor's uptake is how often an empty site gains it for at least a second. Where the bound molecule stays that long, every collision is assumed to count, less any that a calculated saddle before that state turns back. Otherwise it's the collisions times the chance of its likeliest reaction that leaves its central atom there. It has a range where a product can fall back or carry that atom off, or where the whole molecule, if it ignored its neighbours, would fill most sites but leaves within a second, as the further step that uses that state up takes a second or no time. Where r²SCAN+rVV10 has a by-product leave within that second, its calculated exit is the further step, and gives no range. By our own criterion the inhibitor stays where a lone molecule takes the layer's form within 100 s at 100 Pa, and then can't return to the gas within a second. A form that loses an H to a metal, or an acidic one to a bare metallic nitride's N or a metal's adsorbed O (whose hop to the metal is assumed), stays instead unless it's over 0.2 eV uphill in free energy, with that H adsorbed or gone as H₂ at 0.1 Pa, and always where we lack the H's energy. The layer is then taken to be complete, unless heat removes one of its molecules, or takes one over the top of a scission on a metal (other than a β hydrogen's), within a second, which may only thin it, and the precursor then has no rate. Nor has it where a form that wouldn't last crosses such a top, or loses one of two fragments other than H, sooner than it returns to the gas. Otherwise, where no form stays the surface is taken to be clean, though a few molecules may still break there, and where only another form does, whose layer wasn't calculated, the precursor has no rate. A layer is full by our own cut-off on what a further molecule gains, and a missing molecule's site is as it was before the inhibitor came. Further bonds, cross-links and reactions of a molecule's leftover ligands are left out, and only a few sorts of loss were searched. A form that has given off a by-product is assumed not to return, though on a hydroxylated oxide it might, by taking a neighbouring OH's proton.", "the_inhibitor's_fate": {"W(110)": {"note": "These leave out its decomposition, which has no calculated rate.", "r²SCAN+rVV10": ["stays unless it decomposes", "stays unless it decomposes", "stays unless it decomposes"], "rev-vdW-DF2": ["stays unless it decomposes", "stays unless it decomposes", "stays unless it decomposes"], "optB88-vdW": ["stays unless it decomposes", "stays unless it decomposes", "stays unless it decomposes"]}, "Si₃N₄": {"r²SCAN+rVV10": ["reacts too slowly to stay", "reacts too slowly to stay", "reacts too slowly to stay"], "rev-vdW-DF2": ["reacts too slowly to stay", "reacts too slowly to stay", "reacts too slowly to stay"], "optB88-vdW": ["reacts too slowly to stay", "reacts too slowly to stay", "reacts too slowly to stay"], "HSE06-D3(BJ)": ["reacts too slowly to stay", "reacts too slowly to stay", "reacts too slowly to stay"], "ωB97M-V": ["reacts too slowly to stay", "reacts too slowly to stay", "reacts too slowly to stay"]}}, "log10_of_the_precursor's_uptake_on_W(110)_over_that_on_Si₃N₄": {"without the inhibitor": {"r²SCAN+rVV10": [0.8, 2.3, 3.5], "rev-vdW-DF2": [3.5, 4.9, 5.8], "optB88-vdW": [0.3, 1.9, 3.3], "spread": [3.2, 3.0, 2.5]}}, "at_250_C": {"the inhibitor": "By r²SCAN+rVV10, on W(110) the inhibitor stays unless it decomposes, and on Si₃N₄ it reacts too slowly to stay. On W(110) no rate is given for the layer's loss by heat or H₂O.", "without the inhibitor": "By r²SCAN+rVV10, on W(110) the precursor binds by 4.0 eV and stays, and is assumed to be taken up at every collision, which is an upper limit, as any barrier on its way in is left out. On Si₃N₄ the precursor is taken up by reacting (N–H* + Hf(NMe₂)₄ → N–Hf(NMe₂)₃* + HNMe₂), at about 10^2 s⁻¹. Its calculated uptake is at least tenfold faster on W(110) by all 3 methods. It's over 1 s⁻¹ on both by r²SCAN+rVV10 and optB88-vdW."}}, "run_times": {"about": "Measured hours of all the calculations that this pair draws on, most of which other records share. A card is a GPU.", "programs": ["dft", "dft", "PET-MAD-S 1.6.0", "simple-dftd3 1.7"], "r²SCAN+rVV10": {"core_hours": 988.62}, "rev-vdW-DF2": {"core_hours": 133.69}, "optB88-vdW": {"core_hours": 114.26}, "HSE06-D3(BJ)": {"core_hours": 5.38, "card_hours": 0.05}, "ωB97M-V": {"core_hours": 28.19, "card_hours": 0.1}, "searches, and other runs": {"core_hours": 313.45, "card_hours": 0.18}}}